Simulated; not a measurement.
{"material": "amorphous SiO₂/largely crystalline HfO₂ with an oxide layer of 75% Nb and 25% Th", "family": "dipole layers between amorphous silica and largely crystalline hafnia", "design": {"dopant": "Nb", "codopant": "Th", "share": 25}, "added_cations_1e14_per_cm2": {"Nb": 5.44, "Th": 1.81}, "method": "Learned potentials made this structure. NEP89 quenched the two films, and PET-MAD relaxed them, and then, with every mass set to 25 u, melted the middle of the stack at 5000 K, held it at 3200 K for 4.5 ps, cooled it to 1400 K in 9 ps and then to 100 K, and relaxed it. r²SCAN at 500 eV (PAW, Γ point, dipole correction) then relaxed it for up to 12 steps, towards 0.12 eV/Å. Atoms tagged 0 stayed where the potentials put them, and those tagged 2 moved as one body. The undoped stacks' and crystalline oxides' values were calculated beforehand in the DFT code, with the same PAW files. A threshold shift is the vacuum step of a blank, which is the same stack with a layer of HfO₂, less this stack's.", "check_against_measurements": "This method missed its check: for six elements, differences between mean shifts were 0.32 V off, where 0.25 was allowed and predicting no change gives 0.44. That supports a large change's direction, and not its size. The other quantities are unchecked. No measured shift was compared for Nb. No measured shift was compared for Th.", "limits": "There is no silicon channel, gate metal or fixed charge, and the layer was put at the interface by hand. The potentials have no explicit long-range electrostatics. PET-MAD's energies favour large dipoles more than r²SCAN's do, so it probably exaggerates differences between layers. The slab's free faces can set its gap. The melt's height is fixed by an assumed volume for each oxide, which the added thickness mostly repeats.", "note": "This is one small glass. Its step scatters from glass to glass by 0.6 to 1.2 V, depending on the layer, so only the mean of many is a prediction. A state's shares are as the DFT code divides it among the atoms, and another division would give other shares.", "zero_of_the_shifts": "The blank only adds HfO₂ to HfO₂, which should shift nothing, yet its vacuum step lies 0.26 ± 0.05 V from that of the stack with no layer, for an unknown cause. So the zero of these shifts is unsure by about that much, and those from the blank were mostly more negative than the measured ones. This layer's mean shift is negative from the blank and positive from the stack with no layer, so the calculation doesn't show which way it moves a threshold.", "threshold_shift_of_all_cells_V": {"mean": -0.131, "standard_error": 0.058, "cells": 126, "mean_from_the_stack_with_no_layer": 0.15}, "r2SCAN": {"vacuum_step_hafnia_less_silica_eV": -1.386, "slab_gap_eV": 3.599, "highest_filled_state_shares": {"Si": 0.0, "O": 0.95, "Hf": 0.05, "Th": 0.0, "Nb": 0.0}, "lowest_empty_state_shares": {"Si": 0.01, "O": 0.32, "Hf": 0.05, "Th": 0.0, "Nb": 0.61}, "threshold_shift_V": -0.635, "largest_force_left_eV_per_angstrom": 0.107, "dopants": {"Nb": {"effective_coordination_number": 4.44, "oxygen_bond_angstrom": 1.897, "share_of_its_oxygens_on_Si": 0.32, "share_of_its_oxygens_on_Hf": 0.6}, "Th": {"effective_coordination_number": 4.95, "oxygen_bond_angstrom": 2.303, "share_of_its_oxygens_on_Si": 0.0, "share_of_its_oxygens_on_Hf": 1.0}}, "Si_O_Si_bridges": 42, "oxygens_on_one_Si": 12, "O_O_bonds": 0}, "structure_from_the_learned_potentials": {"cell_angstrom": [10.5, 10.5, 30.0], "elements": "Si O O Si O O Si O O O O O O O O O O O Si Si O Si O O O O Si Si O O Si O O Si Si O Si O Si Si O O O O Si Si O O O O O O O Si Si O O O Si Si Si O O Si O O O Si O O O Si O Hf Hf O Hf O O O Hf O O Hf O O O O O O Hf Hf Hf O O O O Hf O Hf Hf O O Hf Hf O O Hf O Hf Hf O Hf O Hf O Hf O O O O O Hf O O Hf O O O Hf O O O O O O O O O O O Hf O Hf O O O O O O O Th O O Nb Th O O O O Nb O Nb O O Nb O O O Nb Nb", "tags": "110110010111001001101111011001000100010100000111100100100011011010001010111222122112212221121211222211121221122221121111221122121121211221221112111111111111111111111111111", "positions_angstrom": [[4.468, 9.493, 11.476], [3.323, 6.589, 9.945], [6.627, 9.704, 5.519], [9.032, 0.446, 10.64], [4.611, 3.734, 16.79], [6.718, 4.893, 7.713], [4.509, 2.993, 8.426], [5.892, 2.915, 9.282], [7.6, 8.615, 7.811], [1.416, 10.262, 12.45], [5.219, 5.878, 11.46], [7.834, 10.056, 9.937], [5.556, 5.339, 5.376], [1.045, 4.351, 6.037], [4.362, 9.674, 9.886], [8.348, 3.036, 8.376], [1.243, 9.675, 5.65], [7.402, 4.892, 10.2], [0.074, 4.578, 12.309], [0.204, 8.68, 6.426], [3.686, 8.149, 11.888], [6.187, 9.601, 13.739], [3.83, 0.385, 12.009], [6.825, 3.673, 13.536], [4.457, 6.346, 7.495], [6.679, 0.608, 13.905], [3.75, 6.554, 11.504], [7.862, 9.688, 6.596], [9.864, 2.401, 6.339], [9.078, 4.06, 12.736], [4.021, 10.445, 8.536], [7.293, 3.114, 5.928], [2.915, 6.08, 5.403], [0.633, 2.556, 9.896], [3.371, 5.82, 8.558], [4.822, 3.277, 6.847], [7.117, 3.914, 8.957], [10.21, 9.788, 10.634], [1.555, 5.878, 6.292], [6.723, 6.151, 10.984], [3.652, 4.265, 8.976], [3.831, 10.454, 5.415], [1.917, 5.953, 7.873], [3.85, 1.557, 8.625], [6.113, 4.17, 6.374], [2.336, 1.008, 11.942], [6.696, 7.531, 10.121], [7.554, 6.197, 12.376], [5.925, 9.334, 12.16], [1.891, 1.73, 6.268], [5.171, 9.845, 7.554], [1.837, 1.62, 10.523], [8.015, 0.734, 7.084], [0.844, 2.901, 6.773], [7.81, 4.934, 13.374], [9.223, 9.119, 5.918], [2.683, 10.059, 7.7], [0.941, 3.118, 8.386], [0.036, 8.542, 9.589], [7.769, 8.506, 9.399], [2.395, 0.167, 6.213], [2.317, 2.163, 13.051], [7.132, 8.541, 14.51], [8.362, 2.306, 6.905], [1.147, 7.884, 10.551], [4.749, 7.971, 5.496], [0.517, 7.113, 6.035], [4.431, 6.442, 5.881], [9.163, 7.689, 9.635], [0.293, 8.938, 8.034], [9.823, 1.611, 9.812], [5.069, 9.499, 5.955], [0.216, 6.555, 15.29], [6.693, 1.844, 20.454], [9.227, 9.216, 20.393], [3.754, 9.119, 22.805], [4.872, 7.371, 23.094], [6.237, 0.368, 24.566], [7.933, 2.315, 15.836], [3.753, 5.624, 22.805], [4.87, 0.37, 23.091], [9.992, 1.675, 14.189], [0.974, 4.848, 18.31], [7.535, 9.113, 24.194], [3.754, 2.122, 22.803], [10.077, 7.299, 21.046], [9.005, 5.617, 22.805], [6.281, 2.114, 22.607], [8.68, 0.364, 24.616], [1.024, 3.102, 16.236], [6.142, 2.221, 16.696], [2.287, 9.118, 24.198], [7.991, 2.015, 13.724], [3.43, 3.872, 24.618], [0.252, 6.169, 12.482], [10.256, 3.96, 21.015], [8.679, 3.862, 24.615], [4.869, 3.872, 23.091], [8.684, 7.366, 24.622], [7.532, 2.113, 24.192], [2.536, 4.028, 17.371], [6.36, 0.053, 16.534], [2.228, 0.622, 20.495], [2.284, 2.12, 24.193], [0.681, 5.632, 20.235], [0.988, 3.87, 24.567], [9.006, 9.113, 22.805], [1.92, 8.972, 20.53], [2.279, 6.937, 20.438], [10.124, 7.365, 23.097], [10.12, 3.865, 23.092], [1.035, 9.109, 22.614], [7.535, 5.614, 24.194], [10.121, 0.33, 21.088], [5.837, 8.982, 20.394], [3.436, 7.372, 24.624], [1.179, 2.397, 20.357], [8.175, 5.659, 14.766], [0.41, 9.026, 19.312], [5.069, 0.468, 20.915], [6.283, 9.112, 22.61], [6.242, 7.366, 24.568], [3.795, 0.751, 19.2], [0.466, 3.823, 10.931], [6.238, 3.868, 24.566], [2.284, 5.62, 24.197], [3.668, 5.466, 18.338], [1.031, 2.114, 22.61], [10.364, 2.237, 18.89], [8.979, 7.455, 14.886], [6.282, 5.615, 22.609], [7.005, 4.169, 17.329], [1.032, 5.614, 22.612], [8.429, 8.236, 16.692], [2.272, 4.242, 20.546], [3.43, 0.371, 24.616], [9.004, 2.113, 22.802], [7.588, 7.879, 20.482], [0.993, 7.365, 24.573], [0.989, 0.37, 24.567], [7.811, 3.323, 19.802], [3.943, 5.512, 20.364], [4.927, 7.266, 21.05], [10.12, 0.364, 23.092], [2.926, 5.787, 12.643], [3.732, 9.228, 19.677], [9.248, 5.6, 19.055], [1.872, 7.902, 13.805], [7.537, 0.023, 20.208], [1.967, 0.573, 15.175], [5.923, 5.778, 19.214], [7.696, 5.572, 20.586], [2.663, 5.251, 15.609], [3.662, 10.394, 17.344], [0.804, 8.478, 12.406], [9.382, 3.726, 17.785], [4.736, 9.389, 14.557], [5.65, 1.741, 18.677], [4.61, 1.753, 15.356], [5.068, 3.935, 21.0], [1.128, 2.229, 14.569], [6.123, 8.702, 18.438], [6.628, 8.72, 16.689], [2.678, 2.399, 18.651], [8.547, 1.102, 11.996], [5.51, 5.34, 17.44], [9.71, 8.552, 13.334], [5.754, 6.899, 16.43], [0.93, 4.137, 13.677], [3.758, 0.19, 15.56], [1.712, 5.976, 14.238]]}, "structure_after_r2SCAN": {"cell_angstrom": [10.5, 10.5, 30.0], "elements": "Si O O Si O O Si O O O O O O O O O O O Si Si O Si O O O O Si Si O O Si O O Si Si O Si O Si Si O O O O Si Si O O O O O O O Si Si O O O Si Si Si O O Si O O O Si O O O Si O Hf Hf O Hf O O O Hf O O Hf O O O O O O Hf Hf Hf O O O O Hf O Hf Hf O O Hf Hf O O Hf O Hf Hf O Hf O Hf O Hf O O O O O Hf O O Hf O O O Hf O O O O O O O O O O O Hf O Hf O O O O O O O Th O O Nb Th O O O O Nb O Nb O O Nb O O O Nb Nb", "tags": "110110010111001001101111011001000100010100000111100100100011011010001010111222122112212221121211222211121221122221121111221122121121211221221112111111111111111111111111111", "positions_angstrom": [[4.52, 9.555, 11.469], [3.371, 6.598, 9.942], [6.627, 9.704, 5.519], [9.106, 0.458, 10.648], [4.912, 4.029, 16.711], [6.718, 4.893, 7.713], [4.509, 2.993, 8.426], [5.89, 2.922, 9.284], [7.6, 8.615, 7.811], [1.507, 10.318, 12.435], [5.273, 5.921, 11.476], [7.901, 10.076, 9.943], [5.556, 5.339, 5.376], [1.045, 4.351, 6.037], [4.376, 9.676, 9.876], [8.348, 3.036, 8.376], [1.243, 9.675, 5.65], [7.413, 4.898, 10.192], [0.161, 4.642, 12.345], [0.204, 8.68, 6.426], [3.738, 8.203, 11.877], [6.246, 9.78, 13.706], [3.902, 0.472, 11.954], [6.894, 3.779, 13.555], [4.457, 6.346, 7.495], [6.711, 0.802, 13.816], [3.806, 6.603, 11.5], [7.862, 9.688, 6.596], [9.864, 2.401, 6.339], [9.163, 4.144, 12.822], [4.021, 10.445, 8.536], [7.293, 3.114, 5.928], [2.915, 6.08, 5.403], [0.655, 2.591, 9.912], [3.371, 5.82, 8.558], [4.822, 3.277, 6.847], [7.117, 3.914, 8.957], [10.29, 9.806, 10.617], [1.555, 5.878, 6.292], [6.768, 6.179, 10.968], [3.652, 4.265, 8.976], [3.831, 10.454, 5.415], [1.917, 5.953, 7.873], [3.85, 1.557, 8.625], [6.113, 4.17, 6.374], [2.407, 1.083, 11.948], [6.722, 7.557, 10.108], [7.642, 6.255, 12.327], [5.985, 9.417, 12.14], [1.891, 1.73, 6.268], [5.171, 9.845, 7.554], [1.872, 1.683, 10.536], [8.015, 0.734, 7.084], [0.844, 2.901, 6.773], [7.869, 5.042, 13.391], [9.223, 9.119, 5.918], [2.683, 10.059, 7.7], [0.941, 3.118, 8.386], [0.073, 8.543, 9.588], [7.802, 8.529, 9.399], [2.395, 0.167, 6.213], [2.392, 2.235, 13.06], [7.247, 8.771, 14.487], [8.362, 2.306, 6.905], [1.207, 7.895, 10.524], [4.749, 7.971, 5.496], [0.517, 7.113, 6.035], [4.431, 6.442, 5.881], [9.191, 7.708, 9.651], [0.293, 8.938, 8.034], [9.859, 1.63, 9.8], [5.069, 9.499, 5.955], [0.258, 6.626, 15.259], [7.103, 2.137, 20.464], [9.725, 9.52, 20.403], [4.278, 9.397, 22.852], [5.396, 7.649, 23.141], [6.761, 0.646, 24.614], [8.053, 2.391, 15.75], [4.277, 5.902, 22.853], [5.394, 0.648, 23.139], [10.141, 1.775, 14.241], [1.384, 5.038, 18.404], [8.059, 9.391, 24.242], [4.278, 2.4, 22.851], [10.649, 7.638, 21.091], [9.529, 5.895, 22.853], [6.805, 2.392, 22.655], [9.204, 0.642, 24.664], [1.311, 3.25, 16.281], [6.324, 2.438, 16.643], [2.811, 9.396, 24.246], [8.122, 2.137, 13.696], [3.954, 4.15, 24.665], [0.315, 6.236, 12.468], [10.763, 4.194, 21.063], [9.203, 4.14, 24.663], [5.393, 4.15, 23.139], [9.208, 7.644, 24.67], [8.056, 2.391, 24.24], [2.863, 4.209, 17.362], [6.307, 0.251, 16.44], [2.705, 0.857, 20.556], [2.808, 2.398, 24.241], [1.152, 5.889, 20.317], [1.512, 4.148, 24.615], [9.53, 9.391, 22.852], [2.378, 9.218, 20.578], [2.783, 7.181, 20.454], [10.648, 7.643, 23.144], [10.644, 4.143, 23.14], [1.559, 9.387, 22.662], [8.059, 5.892, 24.242], [10.639, 0.601, 21.132], [6.32, 9.268, 20.45], [3.96, 7.65, 24.672], [1.651, 2.632, 20.394], [8.18, 5.852, 14.748], [0.903, 9.33, 19.318], [5.538, 0.754, 20.957], [6.807, 9.39, 22.658], [6.766, 7.644, 24.615], [4.216, 0.968, 19.222], [0.476, 3.852, 10.959], [6.762, 4.146, 24.613], [2.808, 5.898, 24.245], [4.064, 5.622, 18.355], [1.555, 2.392, 22.657], [10.808, 2.441, 18.96], [9.068, 7.614, 14.815], [6.806, 5.893, 22.657], [7.317, 4.38, 17.289], [1.556, 5.892, 22.659], [8.667, 8.497, 16.595], [2.773, 4.51, 20.608], [3.954, 0.649, 24.664], [9.528, 2.391, 22.849], [8.097, 8.179, 20.494], [1.517, 7.643, 24.62], [1.513, 0.648, 24.615], [8.239, 3.608, 19.797], [4.398, 5.773, 20.366], [5.497, 7.497, 21.089], [10.644, 0.642, 23.14], [2.976, 5.854, 12.643], [4.226, 9.457, 19.777], [9.676, 5.858, 19.192], [1.944, 7.976, 13.808], [8.014, 0.35, 20.258], [2.15, 0.683, 15.236], [6.32, 6.079, 19.143], [8.013, 5.892, 20.612], [2.798, 5.466, 15.646], [3.798, 10.568, 17.459], [0.912, 8.532, 12.37], [9.759, 3.963, 17.968], [4.798, 9.577, 14.505], [6.037, 1.994, 18.673], [4.652, 1.995, 15.439], [5.634, 4.244, 21.025], [1.283, 2.311, 14.63], [6.603, 9.073, 18.485], [6.86, 8.963, 16.682], [3.103, 2.64, 18.706], [8.686, 1.116, 12.022], [5.859, 5.578, 17.4], [9.797, 8.645, 13.245], [5.966, 7.23, 16.472], [1.035, 4.223, 13.711], [3.952, 0.355, 15.659], [1.791, 6.075, 14.256]]}, "run_times": ["melt and quench of 2 cells with the learned potential PET-MAD, 64 runs (171 atoms): 2,318 to 5,538 s each on 4 vCPUs (AMD EPYC, Intel Xeon).", "r²SCAN relaxation, 128 runs (171 atoms): 137 to 704 s each on 16 vCPUs (AMD EPYC, Intel Xeon).", "HSE06 single point, 4 runs (171 atoms): 494 to 1,164 s each on 16 vCPUs (AMD EPYC, Intel Xeon)."]}